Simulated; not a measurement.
{"conductor": "Ru (hcp)", "boundary": "(21-31) twin boundary", "disorientation_deg": 32, "guest": "B", "series": ["The resistance that guests add to the (21-31) twin boundary of Ru (hcp)", "The resistance that B adds to conductors' grain boundaries"], "method": "Landauer transmission at zero bias between two semi-infinite perfect crystals, from plane-wave PAW DFT in our DFT code, in r²SCAN, PBEsol and LAK (the meta-GGA of Lebeda, Aschebrock and Kümmel), all on one structure. The junction's potential comes from a slab of 109 atoms, with about 15 Å or more of each crystal, k-points that span 38 Å or more, a Gaussian smearing of 0.1 eV and no search for lower electronic states. Each crystal's potential comes from a bulk run of its own. The plane waves fade out smoothly around 450 eV in r²SCAN, 360 eV in PBEsol and 570 eV in LAK. The conductance per area, G, is averaged over the electrons' energies at 300 K, with the atoms at rest, and is summed over 524 inequivalent k-points in r²SCAN, which the program refined. With G₁ and G₂ the perfect crystals' ballistic conductances, the specific resistance is 1/G − (1/G₁ + 1/G₂)/2, a formula that takes the arriving electrons' directions to be randomised. 1 fΩ m² is 10⁻¹⁵ Ω m². Those sizes and methods are of the cell with 3.21 guests per nm². The clean boundary has the same cutoffs, in its own repeat.", "structure_found_by": "The clean boundary is flat, ordered and at 0 K. 1,665 trials on interatomic potentials, ranked by the learned potential PET-MAD, proposed its forms. r²SCAN relaxed the best in a periodic bicrystal, whose boundaries are about 12 Å apart, and this is the lowest that ended soundly, or the simplest that ties with it. It was then set between two perfect crystals at r²SCAN's lattice, which were held at the offset of that bicrystal's grains, and r²SCAN relaxed the 18 Å between them again, in a slab with about 7 Å or more of each. At 1.07 guests per nm², a learned potential proposed the guest's sites, r²SCAN relaxed 6 of them, and the lowest sound one was taken. Each denser cell starts from that site in a smaller repeat, with no new search, so it needn't be the lowest form at its coverage, and whether it would form wasn't calculated. Every cell was relaxed as a bicrystal with guests at one of its two boundaries, whose grains could part and slide, and then between perfect crystals as the clean one was. The guests are an ordered array, and not a random one. The dilute guest had no moment over 0.1 μB, so no cell has spin.", "tests": "On 15 ordered grain boundaries in 11 conductors, 25 Å of each crystal in the slab changed the resistance by at most 0.5%. Relaxing a region about 10 Å thicker around each of those boundaries changed its resistance by at most 2%. As a second code, SIESTA with TBtrans repeated 200 of our smaller ordered boundaries in PBEsol, on the same structures and by the same formula. Of those, 95 had a guest, and 183 were drawn at random. It gave no result on 2 more. Our DFT code's whole resistance differed from SIESTA's by a median 1.3%, and by at most 20%. In seven null tests, in which the guest was the host's own atom in a shaken supercell, the resistance came within 1.5% of the clean boundary's, and our margin for a real change is twice that. Without the refined run, what the guests add in the main method moved by a median 0.2% of the clean boundary's resistance, and by at most 3%, in 51 cells of 19 cases. A null test at copper's coherent twin was then 3.6% off, so without that run the margin is 7% at a boundary that reflects under a tenth.", "lab_check": "We found no usable measurement of what a known amount of an impurity adds to a boundary's resistance. On elemental metals' clean boundaries this method missed its lab check, as in earlier studies, since real polycrystals resisted up to several times as much.", "the_dilute_site": {"about": "In r²SCAN, PBEsol and RPBE, on r²SCAN's structures, scaled to each method's lattice, at a fixed length and at 0 K. A negative energy favours the boundary over the guest's lowest site in the bulk. In 20 tests, twice the area moved such an energy by about 0.04 eV on average (3 to 6% of the mean size), and by 0.2 eV at most. The lab check above isn't of these energies.", "sort": "an added atom", "distance_from_the_boundary's_plane_A": 0.16, "segregation_energy_eV": {"r²SCAN": -2.27, "PBEsol": -2.46, "RPBE": -2.09}}, "by_coverage": [{"guests_per_nm2": 1.07, "guests'_spacing_along_their_rows_and_between_those_A": [8.9, 10.5], "doubts": ["Some of these results are doubtful; see the notes after them."], "results": {"r²SCAN": {"specific_resistance_fOhm_m2": 0.752, "conductance_per_fOhm_m2": 0.7088, "perfect_crystal's_ballistic_conductance_per_fOhm_m2": 1.52, "percent_of_channels_reflected": 53.3, "program's_estimate_of_the_k_sum's_error_in_the_conductance_percent": 0.9}, "PBEsol": {"specific_resistance_fOhm_m2": 0.753, "conductance_per_fOhm_m2": 0.7068, "perfect_crystal's_ballistic_conductance_per_fOhm_m2": 1.51, "percent_of_channels_reflected": 53.2, "program's_estimate_of_the_k_sum's_error_in_the_conductance_percent": 0.9}, "LAK": {"specific_resistance_fOhm_m2": 0.761, "conductance_per_fOhm_m2": 0.7049, "perfect_crystal's_ballistic_conductance_per_fOhm_m2": 1.52, "percent_of_channels_reflected": 53.6, "program's_estimate_of_the_k_sum's_error_in_the_conductance_percent": 0.9}}, "clean_boundary's_specific_resistance_fOhm_m2": {"r²SCAN": 0.767, "PBEsol": 0.767, "LAK": 0.778}, "added_resistance_fOhm_m2": {"r²SCAN": -0.015, "PBEsol": -0.014, "LAK": -0.018}, "added_as_percent_of_the_clean": {"r²SCAN": -2, "PBEsol": -2, "LAK": -2}, "agreement": "The change is within our margin of 3% in every method.", "in_r²SCAN": {"guest's_neighbours_within_1.25_times_its_shortest_bonds_A": {"Ru": [2.11, 2.16, 2.17, 2.23, 2.28, 2.33, 2.35]}, "widening_over_the_clean_boundary_A": 0.06, "grains'_slide_from_the_start_A": 0.08, "largest_change_in_a_distance_under_3.5_A_from_the_start_A": 0.07, "guest's_Bader_charge_e": -0.16}, "notes_on_the_results": {"doubts": ["In r²SCAN and PBEsol and LAK this cell or the clean one lacks the second, refined self-consistent run, so their difference is less sure."]}}, {"guests_per_nm2": 3.21, "guests'_spacing_along_their_rows_and_between_those_A": [5.0, 6.2], "doubts": ["Some of these results are doubtful; see the notes after them."], "results": {"r²SCAN": {"specific_resistance_fOhm_m2": 0.743, "conductance_per_fOhm_m2": 0.7129, "perfect_crystal's_ballistic_conductance_per_fOhm_m2": 1.51, "percent_of_channels_reflected": 52.9, "program's_estimate_of_the_k_sum's_error_in_the_conductance_percent": 0.8}, "PBEsol": {"specific_resistance_fOhm_m2": 0.745, "conductance_per_fOhm_m2": 0.7099, "perfect_crystal's_ballistic_conductance_per_fOhm_m2": 1.51, "percent_of_channels_reflected": 52.9, "program's_estimate_of_the_k_sum's_error_in_the_conductance_percent": 0.8}, "LAK": {"specific_resistance_fOhm_m2": 0.749, "conductance_per_fOhm_m2": 0.7102, "perfect_crystal's_ballistic_conductance_per_fOhm_m2": 1.52, "percent_of_channels_reflected": 53.2, "program's_estimate_of_the_k_sum's_error_in_the_conductance_percent": 0.8}}, "clean_boundary's_specific_resistance_fOhm_m2": {"r²SCAN": 0.767, "PBEsol": 0.767, "LAK": 0.778}, "added_resistance_fOhm_m2": {"r²SCAN": -0.025, "PBEsol": -0.022, "LAK": -0.029}, "added_as_percent_of_the_clean": {"r²SCAN": -3, "PBEsol": -3, "LAK": -4}, "agreement": "The change is within our margin of 3% in some of the methods.", "in_r²SCAN": {"guest's_neighbours_within_1.25_times_its_shortest_bonds_A": {"Ru": [2.11, 2.14, 2.19, 2.28, 2.3, 2.32, 2.38, 2.65]}, "widening_over_the_clean_boundary_A": 0.15, "grains'_slide_from_the_start_A": 0.21, "largest_change_in_a_distance_under_3.5_A_from_the_start_A": 0.2, "guest's_Bader_charge_e": -0.18}, "notes_on_the_results": {"doubts": ["In r²SCAN and PBEsol and LAK this cell or the clean one lacks the second, refined self-consistent run, so their difference is less sure."]}}], "the_boundary": {"about": "In r²SCAN, for the clean boundary in the periodic bicrystal. A bond joins atoms within 3.24 Å. An atom is disturbed if its neighbours lie, as a root mean square, over a tenth of the shortest bond from their places in either grain.", "lattice_constants_A": [2.704, 2.704, 4.262], "energy_J_m2": 1.965, "excess_volume_A3_per_A2": 0.3, "repeat's_area_A2": 31.1, "the_boundary's_plane_is": "no mirror or glide plane", "disturbed_atoms_per_nm2": 35.3, "net_bonds_missing_per_nm2": 22.5, "shortest_distances_A": {"bicrystal": {"Ru–Ru": 2.33}, "bulk": {"Ru–Ru": 2.64}}}, "structure_at_3.21_guests_per_nm2": {"guest's_place_among_the_atoms_between_counted_from_0": 20, "repeat_in_the_plane_A": [[5.0477, 0.0, 0.0], [-1.4262, 6.1701, 0.0]], "lower_crystal": {"fills_the_heights_below_A": 3.777, "vectors_A": [[5.0477, 0.0, 0.0], [-1.4262, 6.1701, 0.0], [1.4486, 2.1125, 0.8666]], "atoms_A": [["Ru", -0.527, 2.924, 6.016], ["Ru", -3.051, 2.628, 6.738]]}, "atoms_between_A": [["Ru", 1.271, 2.465, 4.141], ["Ru", 0.202, 4.871, 4.286], ["Ru", 2.724, 4.573, 5.015], ["Ru", 3.078, 0.811, 5.154], ["Ru", 0.555, 0.515, 5.867], ["Ru", -0.529, 2.926, 6.012], ["Ru", 1.994, 2.625, 6.731], ["Ru", 0.922, 5.037, 6.891], ["Ru", 3.449, 4.743, 7.632], ["Ru", 3.805, 0.979, 7.726], ["Ru", 1.28, 0.679, 8.486], ["Ru", 0.193, 3.089, 8.604], ["Ru", 2.731, 2.801, 9.307], ["Ru", 1.625, 5.199, 9.519], ["Ru", -0.901, 4.888, 10.273], ["Ru", 4.498, 1.105, 10.32], ["Ru", 1.995, 0.866, 11.067], ["Ru", 0.965, 3.259, 11.098], ["Ru", 3.447, 2.913, 11.936], ["Ru", 2.295, 5.448, 12.276], ["B", 0.175, 1.463, 12.306], ["Ru", -0.275, 5.888, 13.2], ["Ru", 0.76, 3.448, 13.478], ["Ru", 4.307, 1.382, 14.207], ["Ru", 3.284, 3.824, 14.229], ["Ru", 1.794, 1.63, 15.009], ["Ru", 1.459, 5.429, 15.108], ["Ru", -1.075, 5.722, 15.835], ["Ru", 0.007, 3.309, 16.038], ["Ru", 2.537, 3.608, 16.729], ["Ru", 3.614, 1.203, 16.871], ["Ru", 1.095, 1.5, 17.584], ["Ru", 0.742, 5.258, 17.725], ["Ru", 3.264, 5.555, 18.456], ["Ru", -0.713, 3.143, 18.606], ["Ru", 1.81, 3.443, 19.33], ["Ru", 2.89, 1.032, 19.464], ["Ru", 0.366, 1.327, 20.192], ["Ru", 0.012, 5.09, 20.334], ["Ru", 2.537, 5.389, 21.054], ["Ru", 3.608, 2.98, 21.204]], "upper_crystal": {"fills_the_heights_above_A": 21.563, "vectors_A": [[-5.0477, 0.0, 0.0], [1.4262, -6.1701, 0.0], [-1.4486, -2.1125, 0.8666]], "atoms_A": [["Ru", 4.333, 3.144, 18.602], ["Ru", 6.857, 3.44, 19.324]]}}, "run_times": ["r²SCAN relaxation between two leads, in our DFT code (72 atoms): 11 s on one H200.", "r²SCAN relaxation of a bicrystal and its third vector, in our DFT code (169 atoms): 22 s on one H100.", "r²SCAN relaxation of a bicrystal and its third vector, in our DFT code (168 atoms): 310 s on 32 vCPUs (AMD EPYC 9755).", "r²SCAN relaxation between two leads, in our DFT code, 2 runs (73 to 217 atoms): 26 to 27 s each on one H100.", "r²SCAN transmission in our DFT code, 2 runs (109 to 325 atoms): 89 to 395 s each on one H100.", "PBEsol transmission in our DFT code, 3 runs (108 to 325 atoms): 87 to 392 s each on one H100.", "LAK transmission in our DFT code, 2 runs (109 to 325 atoms): 106 to 738 s each on one H100.", "r²SCAN transmission in our DFT code (108 atoms): 1,850 s on 32 vCPUs (AMD EPYC 9755).", "LAK transmission in our DFT code (108 atoms): 2,725 s on 32 vCPUs (AMD EPYC 9755).", "r²SCAN relaxation of a bicrystal and its third vector, in our DFT code, 2 runs (56 to 57 atoms): 125 to 158 s each on 16 vCPUs (Intel Xeon, Intel Xeon 6975P-C)."]}